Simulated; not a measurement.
{"formula": "Ba2In2Si3O10S", "space_group": "Pca2_1", "property": "refractive index and optical absorption", "method": {"name": "r²SCAN by independent particles, moved to HSE06's gap, without excitons, local fields, phonons or spin–orbit coupling", "program": "dft", "known_error": "In our tests on 54 crystals with direct gaps over 1.2 eV, it missed the refractive index measured below the gap by 3% on average, while Abbe numbers were about a quarter too high, and absorption near the edge was often only half the measured."}, "notes": ["The remaining notes are on the crystal's structure and ground state.", "The gap in r²SCAN is typically 20 to 30% too narrow, by our tests."], "values": {"refractive_index_at_long_wavelengths": 1.81, "electronic_permittivity": 3.27, "refractive_index_at_589_nm": 1.84, "refractive_index_at_589_nm_by_polarisation": {"along a": 1.84, "along b": 1.86, "along c": 1.82}, "birefringence_at_long_wavelengths": 0.038, "birefringence_at_589_nm": 0.043, "abbe_number": 41, "onset_of_direct_absorption_at_1_per_μm_eV": 5.11, "onset_above_band_gap_eV": 0.66, "onset_of_direct_absorption_at_10_per_μm_eV": 5.77, "direct_absorption_at_589_nm_per_μm": 0, "efficiency_of_an_ideal_solar_cell_0.5_μm_thick_by_direct_absorption_percent": 0.0}, "structure": {"cell": {"a": 23.124, "b": 5.307, "c": 8.812}, "sites": [["Ba", "4a", 0.0936, 0.1276, 0], ["Ba", "4a", 0.2248, 0.1432, 0.3487], ["In", "4a", 0.0646, 0.1187, 0.5187], ["In", "4a", 0.1516, 0.5443, 0.6792], ["Si", "4a", 0.0121, 0.6284, 0.7426], ["Si", "4a", 0.1071, 0.6213, 0.3047], ["Si", "4a", 0.2037, 0.6197, 0.0543], ["O", "4a", 0.0114, 0.7655, 0.9066], ["O", "4a", 0.0141, 0.8249, 0.6029], ["O", "4a", 0.0503, 0.5175, 0.2154], ["O", "4a", 0.0633, 0.4162, 0.7328], ["O", "4a", 0.1067, 0.9221, 0.3237], ["O", "4a", 0.1164, 0.4535, 0.4569], ["O", "4a", 0.1609, 0.5258, 0.1963], ["O", "4a", 0.1776, 0.4781, 0.905], ["O", "4a", 0.2032, 0.9204, 0.0502], ["O", "4a", 0.2352, 0.4807, 0.5901], ["S", "4a", 0.1532, 0.0051, 0.6746]], "relaxed_in": "r²SCAN", "starting_structure": "a calculated one from the Materials Project"}, "ground_state": {"method": "r²SCAN", "program": "dft", "energy_above_hull_meV_per_atom": 0, "magnetic_order": "none"}, "notes_on_the_results": {"notes": ["Every transition is moved up by 0.81 eV, which makes the least direct gap 4.49 eV, as in HSE06. The band gap in HSE06 is 4.45 eV, and without phonons nothing is absorbed between the two.", "The transition across r²SCAN's least direct gap, at Γ, is weak: its Kane energy 2|p|²/m is 0.26 eV, as a mean over polarisations (0.00 along a, 0.02 along b and 0.77 along c). That is summed over the 2 transitions within about 0.03 eV of the lowest. The first transition at that point whose mean Kane energy is 1 eV or more lies 0.70 eV higher.", "Direct absorption that is under 1 per μm, but can still matter in a thick piece, begins at the least direct gap of 4.49 eV.", "Some polarisation reaches 1 per μm at 4.70 eV, and at 5.19 eV all of them do, a spread of 0.49 eV. By axis, it is first reached at 4.70 eV along a, 5.19 eV along b and 4.77 eV along c.", "Up to 11 eV, the mean ε₂, smoothed, has a peak of 3.4 at 8.7 eV.", "The onsets share the error of HSE06's gap. In our tests on crystals other than halides to which it gave 4 to 6 eV, HSE06 missed 14 measured band gaps by 0.4 eV on average, nearly always too narrow, and 28 edges of absorption by as much, either way."]}, "run_times": {"this_property": ["HSE06 single point with band energies (72 atoms, 6 k-points, bands at 6 k-points): 1.8 min on 32 vCPUs (AMD EPYC).", "r²SCAN single point with independent-particle optics, 2 runs (72 atoms, 16 k-points): 78 s (1 k-point for the optics, 167 empty bands) and 28 min (264 empty bands) on 16 vCPUs (AMD EPYC).", "Together these used 8.9 vCPU-hours."]}}